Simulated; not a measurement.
{"subject": "Segregation of V to the coincidence interface of Mo(110) with Ti-terminated TiN(111)", "series": ["Guests at the coincidence interface of Mo(110) with Ti-terminated TiN(111), in which the guest changes", "V at the interfaces of Mo (bcc), in which the other material or the faces that meet changes"], "method": "Plane-wave PAW r²SCAN, at a cutoff of 510 eV, with no spin–orbit coupling, zero-point energy or entropy. The periodic cell has 175 sites and one guest for every 0.98 nm² of the interface, 7.7 Å from its images. Its size is fixed, and its second interface, whose atoms are held, is 13.5 Å away across the Mo. The learned potential PET-MAD proposed forms at the interface from 43 starts. r²SCAN relaxed 15 of those forms, mostly the likeliest to be lowest. The perfect crystal, in a cell of 128 sites, was searched likewise. The starts had the guest both on sites and in holes, and an atom that it replaces goes to the perfect crystal. A guest beside a vacancy wasn't tried, and a large one may lie lower there. Nor was it tried on the sites of the TiN or inside that, where it may lie lower. Relaxations ran to 0.015 eV/Å, looser than the program's default, on 4 k-points with a Gaussian smearing of 0.25 eV. Each energy is a single point on 24 k-points, at a smearing of 0.15 eV, with a search for lower electronic states, extrapolated to no smearing. In those the program solves a few k-points and interpolates to the rest, which isn't its default, and the search's trials take a coarser mesh. The other cells' meshes are about as dense. The other methods are such single points on r²SCAN's lowest structures, scaled to their own volume of Mo: PBEsol (480 eV, lengths × 0.9932) and RPBE (480 eV, lengths × 1.008). Neighbours are an element's atoms up to 1.25 times as far as its nearest. A segregation energy is a form's energy less that of the guest's lowest form in the perfect crystal, so a negative one means that the interface binds it. Whether the guest would dissolve or precipitate isn't tested.", "known_errors": "In our tests on 6 cases at interfaces, twice the area moved the lowest segregation energy by 0.04 eV on average (8% of the mean size, and at most 0.11 eV), and the change in the work of separation by 0.07 eV on average (8% of the mean size, and at most 0.18 eV). Harder searches on other potentials found a form over 0.05 eV lower, in the bulk or at the interface, in none of 20 random cases, and on the faces in 4 of 20. None of those tests had a compound wire or SiO2. ", "lab_check": "Too few measurements could be compared to pass or fail our segregation energies at interfaces. Against the only one, a loosely measured enthalpy at Al's interface with Al₂O₃, r²SCAN bound the guest too weakly, by 57% of the measured size.", "clean_interface": {"method": "r²SCAN", "surface_cells_of_wire_and_partner": [14, 13], "angle_between_their_shortest_lattice_vectors_deg": 0.8, "wire_strain_percent": 0, "partner_principal_strains_percent": [0.2, -2.7], "wire_thickness_A": 13.5, "partner_thickness_A": 9.7, "wire_atoms_in_a_full_layer": 14, "wire_atoms_added_at_the_interface": 0, "wires_outer_layers": [{"atoms": 14, "spacing_from_the_partners_first_layer_A": 2.35}], "pairs_across_the_interface": {"Mo-N": {"shortest_A": 3.59}, "Mo-Ti": {"shortest_A": 2.71, "within_3.77_A": {"pairs_per_nm2": 51.9, "mean_A": 3.07}}}, "work_of_separation_J_m2": 5.09, "work_of_parting_one_layer_within_the_wire_J_m2": 6.05, "found_by": "learned potentials' searches over translations and the number of the wire's atoms, with the lowest forms relaxed in r²SCAN. The orientation and termination were chosen, and the interface was kept sharp."}, "in_the_perfect_crystal": [{"form": "in place of Mo", "r²SCAN": {"site_without_the_guest": {"neighbours": "14 Mo at a mean 2.91 Å", "Voronoi_volume_A3": 15.6}, "guest_to_neighbours_A": {"Mo": [2.71, 2.71, 2.71, 2.71, 2.71, 2.71, 2.71, 2.71, 3.14, 3.14, 3.14, 3.14, 3.14, 3.14]}, "guest_Voronoi_volume_A3": 15.4, "largest_move_of_the_host_A": 0.02, "guest_Bader_charge_e": 0.75, "guest_Hirshfeld_moment_muB": 0.0}, "PBEsol": {"guest_Hirshfeld_moment_muB": 0.0}, "RPBE": {"guest_Hirshfeld_moment_muB": 0.0}}], "at_the_interface": [{"form": "in place of Mo, 3.4 Å from the plane (the tightest site)", "such_places_per_nm2": 1.02, "r²SCAN": {"site_without_the_guest": {"neighbours": "14 Mo at a mean 2.90 Å", "Voronoi_volume_A3": 15.5}, "guest_to_neighbours_A": {"Mo": [2.64, 2.7, 2.71, 2.71, 2.72, 2.72, 2.72, 2.75, 3.1, 3.13, 3.13, 3.13, 3.13, 3.14]}, "guest_Voronoi_volume_A3": 15.3, "largest_move_of_the_host_A": 0.02, "guest_Bader_charge_e": 0.75, "guest_Hirshfeld_moment_muB": 0.0, "segregation_energy_eV": 0.07}, "PBEsol": {"guest_Hirshfeld_moment_muB": 0.0}, "RPBE": {"guest_Hirshfeld_moment_muB": 0.0}}, {"form": "in place of Mo, 3.4 Å from the plane", "such_places_per_nm2": 1.02, "r²SCAN": {"site_without_the_guest": {"neighbours": "14 Mo at a mean 2.90 Å", "Voronoi_volume_A3": 15.6}, "guest_to_neighbours_A": {"Mo": [2.64, 2.71, 2.71, 2.71, 2.72, 2.72, 2.73, 2.73, 3.12, 3.13, 3.13, 3.13, 3.13, 3.14]}, "guest_Voronoi_volume_A3": 15.3, "largest_move_of_the_host_A": 0.02, "guest_Bader_charge_e": 0.75, "guest_Hirshfeld_moment_muB": 0.0, "segregation_energy_eV": 0.08}}, {"form": "in place of Mo, 3.4 Å from the plane", "such_places_per_nm2": 1.02, "r²SCAN": {"site_without_the_guest": {"neighbours": "14 Mo at a mean 2.90 Å", "Voronoi_volume_A3": 15.6}, "guest_to_neighbours_A": {"Mo": [2.66, 2.69, 2.71, 2.71, 2.71, 2.72, 2.72, 2.75, 3.1, 3.12, 3.12, 3.13, 3.14, 3.15]}, "guest_Voronoi_volume_A3": 15.3, "largest_move_of_the_host_A": 0.02, "guest_Bader_charge_e": 0.75, "guest_Hirshfeld_moment_muB": 0.0, "segregation_energy_eV": 0.08}}, {"form": "in place of Mo, 3.4 Å from the plane", "such_places_per_nm2": 1.02, "r²SCAN": {"site_without_the_guest": {"neighbours": "14 Mo at a mean 2.91 Å", "Voronoi_volume_A3": 15.6}, "guest_to_neighbours_A": {"Mo": [2.65, 2.71, 2.71, 2.71, 2.71, 2.72, 2.72, 2.73, 3.13, 3.13, 3.13, 3.14, 3.14, 3.14]}, "guest_Voronoi_volume_A3": 15.3, "largest_move_of_the_host_A": 0.02, "guest_Bader_charge_e": 0.75, "guest_Hirshfeld_moment_muB": 0.0, "segregation_energy_eV": 0.09}}, {"form": "in place of Mo, 3.4 Å from the plane", "such_places_per_nm2": 1.02, "r²SCAN": {"site_without_the_guest": {"neighbours": "14 Mo at a mean 2.90 Å", "Voronoi_volume_A3": 15.6}, "guest_to_neighbours_A": {"Mo": [2.68, 2.7, 2.7, 2.71, 2.71, 2.72, 2.72, 2.75, 3.11, 3.11, 3.12, 3.12, 3.14, 3.16]}, "guest_Voronoi_volume_A3": 15.3, "largest_move_of_the_host_A": 0.02, "guest_Bader_charge_e": 0.74, "guest_Hirshfeld_moment_muB": 0.0, "segregation_energy_eV": 0.09}}, {"form": "in place of Mo, 3.4 Å from the plane", "such_places_per_nm2": 1.02, "r²SCAN": {"site_without_the_guest": {"neighbours": "14 Mo at a mean 2.90 Å", "Voronoi_volume_A3": 15.6}, "guest_to_neighbours_A": {"Mo": [2.68, 2.69, 2.7, 2.71, 2.71, 2.71, 2.74, 2.77, 3.1, 3.11, 3.12, 3.13, 3.15, 3.16]}, "guest_Voronoi_volume_A3": 15.3, "largest_move_of_the_host_A": 0.03, "guest_Bader_charge_e": 0.73, "guest_Hirshfeld_moment_muB": 0.0, "segregation_energy_eV": 0.09}}, {"form": "in place of Mo, 1.2 Å from the plane (the roomiest site)", "such_places_per_nm2": 1.02, "r²SCAN": {"site_without_the_guest": {"neighbours": "10 Mo at a mean 2.91 Å, 3 Ti at a mean 2.97 Å and 3 N at a mean 3.97 Å", "Voronoi_volume_A3": 16.5}, "guest_to_neighbours_A": {"Mo": [2.67, 2.7, 2.7, 2.72, 2.74, 2.75, 3.11, 3.12, 3.16, 3.19], "Ti": [2.8, 2.84, 3.29]}, "guest_Voronoi_volume_A3": 16.2, "largest_move_of_the_host_A": 0.03, "guest_Bader_charge_e": 0.44, "guest_Hirshfeld_moment_muB": 0.0, "segregation_energy_eV": 0.3}}], "lowest_form": {"segregation_energy_eV": {"r²SCAN": 0.07, "PBEsol": 0.06, "RPBE": 0.06}, "agreement": "The methods agree on the sign. In r²SCAN, PBEsol and RPBE the guest prefers the bulk. They span 0.01 eV, or 14% of the largest."}, "cohesion": {"method": "The cell is parted between its two materials by 13 Å of vacuum, with a dipole correction, and relaxed. The change in the work of separation is the guest's energy on the faces less that in its lowest form at the interface (Rice and Wang's measure), so a positive one strengthens it and a negative one embrittles it. This is ideal brittle parting, with no plasticity, and it matters only as far as the guest gathers there. r²SCAN relaxed 3 of the potential's forms on the faces. The two materials stay joined at the cell's second interface.", "lab_check": "This sort missed its lab check, of the sign of a guest's effect on adhesion. With the guest in the lowest form that counted on either face, r²SCAN (in some cases r²SCAN+rVV10) had the right sign in 12 of 13 cases where it lowers a measured adhesion, and in 6 of 11 where it raises one (3 of 11 before we found values on oxides' faces unsound, and stopped counting them). With the guest kept on the wire's face those were 9 of 13 and 9 of 11. Most of the measurements are loose, and a bare face can be far more reactive than a real one.", "doubts": ["Some of these results are doubtful; see the notes after them."], "with_the_guest_on_the_face_of_the_wire": {"form": "in place of Mo, 2.1 Å beneath the outermost plane of the face of Mo", "r²SCAN": {"site_without_the_guest": {"neighbours": "14 Mo at a mean 2.89 Å", "Voronoi_volume_A3": 15.3}, "guest_to_neighbours_A": {"Mo": [2.62, 2.63, 2.71, 2.71, 2.71, 2.71, 2.72, 2.72, 3.05, 3.05, 3.14, 3.14, 3.14, 3.14]}, "guest_Voronoi_volume_A3": 15.0, "largest_move_of_the_host_A": 0.03, "guest_Bader_charge_e": 0.77, "guest_Hirshfeld_moment_muB": 0.0, "change_in_work_function_eV": -0.01, "segregation_energy_eV": -0.07}, "PBEsol": {"guest_Hirshfeld_moment_muB": 0.0}, "RPBE": {"guest_Hirshfeld_moment_muB": 0.0}, "change_in_work_of_separation_eV_per_guest": {"r²SCAN": -0.14, "PBEsol": -0.13, "RPBE": -0.12}, "at_this_coverage": {"r²SCAN": {"J_m2": -0.02, "percent_of_the_clean_work": -0.4}}, "agreement": "The methods agree on the sign. In r²SCAN, PBEsol and RPBE it lowers the work of separation of the interface. They span 0.02 eV, or 14% of the largest."}, "with_the_guest_on_the_face_of_the_other_material": {"form": "added, 2.0 Å beyond the outermost plane of the face of TiN", "r²SCAN": {"guest_to_neighbours_A": {"Ti": [2.62, 2.63, 2.64], "N": [3.59, 3.63, 3.64]}, "largest_move_of_the_host_A": 0.05, "guest_Bader_charge_e": -0.38, "guest_Hirshfeld_moment_muB": 3.14, "change_in_work_function_eV": -0.63, "segregation_energy_eV": 1.15}, "PBEsol": {"guest_Hirshfeld_moment_muB": 2.72}, "RPBE": {"guest_Hirshfeld_moment_muB": 2.87}, "change_in_work_of_separation_eV_per_guest": {"r²SCAN": 1.08, "PBEsol": 1.68, "RPBE": 1.27}, "at_this_coverage": {"r²SCAN": {"J_m2": 0.18, "percent_of_the_clean_work": 3.5}}, "agreement": "The methods agree on the sign. In r²SCAN, PBEsol and RPBE it raises the work of this parting, which isn't the easiest. They span 0.60 eV, or 36% of the largest."}, "notes_on_the_results": {"doubts": ["In r²SCAN, PBEsol and RPBE, on the faces, the cell without the guest is magnetic, and the guest can change its moments."]}}, "structure": {"about": "The lowest form at the interface, relaxed in r²SCAN, in Å, from the guest outwards. The interface is normal to z.", "cell": [[7.276, 2.573, 0.0], [-1.819, 12.863, 0.0], [1.408, 1.398, 23.122]], "atoms": "V 0.00 0.00 0.00; Mo -0.85 -1.24 2.17; Mo 0.89 1.27 -2.21; Mo -0.91 2.55 0.02; Mo 0.90 -2.56 -0.03; Mo 2.72 0.00 -0.01; Mo -2.72 0.00 0.01; Mo -0.92 -1.28 -2.22; Mo 0.97 1.31 2.22; Mo 1.82 -1.25 2.17; Mo -1.77 1.29 2.23; Mo -1.82 1.27 -2.20; Mo 1.79 -1.28 -2.23; Mo 1.81 2.56 0.02; Mo -1.82 -2.56 -0.02; Mo 3.62 -2.57 -0.03; Mo -0.02 3.85 -2.20; Mo -0.03 3.84 2.23; Mo -0.06 -3.86 2.22; Mo -0.02 -3.86 -2.23; Mo -3.65 2.56 0.03; Mo -0.02 0.00 -4.46; Mo -3.65 -1.29 -2.22; Mo 3.71 1.32 2.21; Ti 0.44 0.05 4.56; Ti -2.47 0.05 4.56; Mo 2.65 -3.88 2.22; Mo 2.71 3.85 -2.20; Mo 0.89 5.13 0.02; Mo -0.93 2.56 -4.44; Mo 2.71 -3.86 -2.23; Mo -2.76 -3.85 2.20; Mo -2.75 3.85 -2.21; Mo 2.71 0.00 -4.47; Mo -0.94 -5.14 -0.02; Mo 2.74 3.86 2.24; Mo 0.90 -2.57 -4.47; Mo -2.79 3.83 2.23; Mo -2.75 -0.01 -4.45; Mo -2.75 -3.86 -2.24; Ti -0.94 -2.54 4.57; Ti -0.99 2.63 4.56; Mo 1.80 2.56 -4.45; Mo 1.78 -5.14 -0.01; Mo -1.85 5.13 0.02; Mo -1.83 -2.57 -4.47; Ti 1.90 2.63 4.55; Ti 2.04 -2.53 4.58; Ti 3.38 0.04 4.57; N -0.97 -0.81 5.76; N 0.45 1.77 5.76; N 1.96 -0.81 5.76; Mo -3.65 2.56 -4.44; Mo 3.62 -2.57 -4.46; N -2.46 1.77 5.75; N 0.59 -3.37 5.75; Mo -0.99 6.39 2.21; Mo 4.51 -5.15 0.01; Mo 0.90 5.14 -4.44; Mo 0.88 1.28 -6.68; Mo 0.89 -6.44 -2.22; Mo -0.92 -5.15 -4.46; Ti 0.72 -5.09 4.58; Mo -0.93 -1.29 -6.70; N 3.38 1.76 5.76; Ti 0.47 5.21 4.56; Mo 1.74 6.39 2.22; Mo 1.80 6.43 -2.21; Mo -1.84 5.14 -4.44; Mo 1.80 -5.15 -4.45; Mo -1.85 1.27 -6.67; Mo -1.83 -6.44 -2.22; Mo 1.80 -1.29 -6.70; N -2.37 -3.37 5.76; Ti -1.00 0.91 6.95; Mo -1.90 -6.47 2.21; Ti 0.53 -1.66 6.96; Ti -2.25 -5.10 4.59; Ti 1.93 0.91 6.95; N -1.03 4.36 5.75; Ti -2.46 5.21 4.56; N 1.89 4.35 5.75; Ti -2.41 -1.66 6.96; N 3.56 -3.36 5.75; Mo -0.03 3.85 -6.65; Ti 3.38 5.21 4.55; Mo 0.00 -3.86 -6.70; Mo -3.67 -1.29 -6.69; Ti 3.69 -5.08 4.57; Ti 0.42 3.49 6.96; Ti 3.48 -1.66 6.96; Mo 2.70 3.85 -6.66; Mo -2.75 3.85 -6.64; Ti -2.51 3.50 6.96; Ti -0.85 -4.22 6.97; Mo 2.73 -3.86 -6.69; Mo -2.74 -3.86 -6.70; N -3.96 4.36 5.74; N 0.49 0.05 8.22; N -0.76 -5.93 5.74; Ti 2.11 -4.22 6.96; Ti 3.35 3.49 6.95; N -2.43 0.05 8.22; N -0.92 -2.52 8.23; N -1.01 2.63 8.21; N 1.92 2.63 8.22; N 2.02 -2.52 8.23; N 3.42 0.05 8.22; Mo -0.08 -0.02 -8.92; N 0.38 6.94 5.74; Mo -0.98 2.53 -8.87; Ti -1.10 6.08 6.96; Mo 0.91 -6.44 -6.66; Mo 2.68 -0.01 -8.92; Mo 0.93 -2.55 -8.91; Mo -2.75 -7.72 -4.45; Mo -2.83 -0.04 -8.90; Mo 1.72 2.53 -8.88; Ti 1.84 6.07 6.96; Mo 1.81 6.43 -6.65; Mo -1.82 -6.44 -6.68; Mo -1.83 -2.57 -8.92; Ti -0.94 -0.81 9.48; Ti 0.49 1.77 9.48; N 0.65 -5.09 8.22; Ti 1.99 -0.81 9.48; N 0.40 5.20 8.21; Mo -3.67 2.54 -8.87; N -2.30 -5.09 8.22; Ti -2.45 1.77 9.48; Ti -2.22 -6.79 6.96; N -2.55 5.20 8.21; Ti 0.58 -3.39 9.48; Ti 3.41 1.77 9.48; N 3.33 5.20 8.21; Mo -0.86 -5.11 -8.89; Mo 0.92 5.13 -8.89; N 3.60 -5.09 8.21; Ti -2.36 -3.39 9.48; Mo 1.87 -5.11 -8.89; Mo -1.78 5.15 -8.90; Ti -1.05 4.34 9.48; Ti 1.89 4.35 9.48; Ti 3.52 -3.39 9.47; N -0.97 0.92 10.68; N 0.51 -1.68 10.69; Mo -3.60 -5.11 -8.90; N 1.95 0.91 10.68; N -2.41 -1.67 10.68; Ti -0.81 -5.96 9.47; N 0.46 3.49 10.68; Ti 0.56 1.24 -11.24; Ti -0.92 -1.34 -11.24; N 3.44 -1.68 10.69; Ti 1.98 -1.35 -11.24; N -2.48 3.49 10.68; N -0.90 -4.26 10.70; Ti -2.36 1.24 -11.25; N 2.05 -4.25 10.70; Ti 0.32 6.91 9.47; N 3.39 3.49 10.68; Ti 0.53 -3.92 -11.24; Ti -1.00 3.82 -11.27; Ti -3.82 -1.34 -11.24; Ti 1.97 3.82 -11.26; Mo -2.69 -7.70 -8.90; Ti -2.39 -3.92 -11.24; Ti 3.27 6.91 9.47; N -1.12 6.05 10.68; Ti 3.47 -3.92 -11.25; N 1.84 6.06 10.68; N 5.01 -4.25 10.69; Ti -3.99 3.82 -11.27; Ti 0.31 6.38 -11.27; Ti -0.85 -6.49 -11.26"}, "run_times": ["relaxations with the learned potential PET-MAD, which propose the guest's sites, 3 runs (128 to 175 atoms): 73 to 156 s each on 16 vCPUs (AMD EPYC, Intel Xeon).", "r²SCAN relaxation, 4 runs (128 to 175 atoms): 151 to 764 s each on 8 vCPUs (AMD EPYC, Intel Xeon).", "r²SCAN relaxation, 11 runs (128 to 175 atoms): 413 to 1,582 s each on 16 vCPUs (AMD EPYC, Intel Xeon, Intel Xeon 6975P-C).", "r²SCAN relaxation, in which at least one calculation stopped for want of memory: 1,081 s on 16 vCPUs (AMD EPYC).", "r²SCAN relaxation (129 atoms): 684 s on 32 vCPUs (Intel Xeon).", "r²SCAN single point, with a search for lower electronic states, in the DFT code, 3 runs (128 to 175 atoms): 35 to 68 s each on one H200.", "r²SCAN single point, with a search for lower electronic states, in the DFT code, 11 runs (128 to 176 atoms): 27 to 234 s each on one H100.", "PBEsol stresses of the perfect crystal, for its lattice, in the DFT code (1 atoms): 5 s on 16 vCPUs (AMD EPYC).", "PBEsol single point, with a search for lower electronic states, in the DFT code, 6 runs (128 to 176 atoms): 27 to 94 s each on one H100.", "PBEsol single point, with a search for lower electronic states, in the DFT code (128 atoms): 269 s on 16 vCPUs (AMD EPYC).", "RPBE stresses of the perfect crystal, for its lattice, in the DFT code (1 atoms): 4 s on 16 vCPUs (AMD EPYC).", "RPBE single point, with a search for lower electronic states, in the DFT code, 5 runs (128 to 176 atoms): 23 to 114 s each on one H100.", "RPBE single point, with a search for lower electronic states, in the DFT code (128 atoms): 164 s on 16 vCPUs (AMD EPYC).", "r²SCAN relaxation, 10 runs (175 to 176 atoms): 21 to 61 s each on one H100.", "r²SCAN relaxation (175 atoms): 43 s on one H200.", "RPBE single point, with a search for lower electronic states, in the DFT code (175 atoms): 37 s on one H200."]}